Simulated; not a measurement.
{"material": "amorphous SiO₂/largely crystalline HfO₂ with an oxide layer of 75% Ag and 25% Ti", "family": "dipole layers between amorphous silica and largely crystalline hafnia", "design": {"dopant": "Ag", "codopant": "Ti", "share": 25}, "added_cations_1e14_per_cm2": {"Ag": 5.44, "Ti": 1.81}, "method": "Learned potentials made this structure. NEP89 quenched the two films, and PET-MAD relaxed them, and then, with every mass set to 25 u, melted the middle of the stack at 5000 K, held it at 3200 K for 4.5 ps, cooled it to 1400 K in 9 ps and then to 100 K, and relaxed it. r²SCAN at 500 eV (PAW, Γ point, dipole correction) then relaxed it for up to 12 steps, towards 0.12 eV/Å. Atoms tagged 0 stayed where the potentials put them, and those tagged 2 moved as one body. The undoped stacks' and crystalline oxides' values were calculated beforehand in the DFT code, with the same PAW files. A threshold shift is the vacuum step of a blank, which is the same stack with a layer of HfO₂, less this stack's.", "check_against_measurements": "This method missed its check: for six elements, differences between mean shifts were 0.32 V off, where 0.25 was allowed and predicting no change gives 0.44. That supports a large change's direction, and not its size. The other quantities are unchecked. No measured shift was compared for Ag. Measured with Ti alone, in other stacks: about +0.25 V for 1 nm of its oxide (Maeng et al., Applied Physics Letters 96, 082905, 2010).", "limits": "There is no silicon channel, gate metal or fixed charge, and the layer was put at the interface by hand. The potentials have no explicit long-range electrostatics. PET-MAD's energies favour large dipoles more than r²SCAN's do, so it probably exaggerates differences between layers. The slab's free faces can set its gap. The melt's height is fixed by an assumed volume for each oxide, which the added thickness mostly repeats.", "note": "This is one small glass. Its step scatters from glass to glass by 0.6 to 1.2 V, depending on the layer, so only the mean of many is a prediction. A state's shares are as the DFT code divides it among the atoms, and another division would give other shares.", "zero_of_the_shifts": "The blank only adds HfO₂ to HfO₂, which should shift nothing, yet its vacuum step lies 0.26 ± 0.05 V from that of the stack with no layer, for an unknown cause. So the zero of these shifts is unsure by about that much, and those from the blank were mostly more negative than the measured ones.", "threshold_shift_of_all_cells_V": {"mean": -0.882, "standard_error": 0.079, "cells": 122, "mean_from_the_stack_with_no_layer": -0.603}, "r2SCAN": {"vacuum_step_hafnia_less_silica_eV": -0.463, "slab_gap_eV": 1.819, "highest_filled_state_shares": {"Si": 0.02, "O": 0.4, "Hf": 0.02, "Ti": 0.0, "Ag": 0.56}, "lowest_empty_state_shares": {"Si": 0.03, "O": 0.39, "Hf": 0.04, "Ti": 0.17, "Ag": 0.38}, "threshold_shift_V": -1.065, "largest_force_left_eV_per_angstrom": 0.075, "dopants": {"Ag": {"effective_coordination_number": 3.36, "oxygen_bond_angstrom": 2.369, "share_of_its_oxygens_on_Si": 0.44, "share_of_its_oxygens_on_Hf": 0.56}, "Ti": {"effective_coordination_number": 4.32, "oxygen_bond_angstrom": 1.858, "share_of_its_oxygens_on_Si": 0.22, "share_of_its_oxygens_on_Hf": 0.78}}, "Si_O_Si_bridges": 45, "oxygens_on_one_Si": 6, "O_O_bonds": 0}, "structure_from_the_learned_potentials": {"cell_angstrom": [10.5, 10.5, 29.0], "elements": "Si O O O O O O O O O Si O Si O O Si Si Si O O O O Si O O O O O Si O O Si O O O Si Si O O O O O O O O Si O Si O O Si Si Si O Si Si Si Si O O Si O O Si O O O Si O O Si O O O Hf Hf Hf O O Hf Hf O O O O Hf O O O Hf O O Hf O O O Hf O O Hf Hf Hf O Hf O O O O Hf O Hf O O O Hf Hf O O O O Hf O Hf O Hf O O O O Hf O O O O O O O Hf O O O O Hf Hf O O Ti Ag O O Ag O Ag Ag O Ag Ti Ag O", "tags": "101111111000101100001001001001001111110001001000101111111000110011000111211211111111222211121212121221211221222221112122212122121222112111211222111111111111111", "positions_angstrom": [[5.788, 4.629, 12.16], [1.604, 3.578, 8.817], [8.976, 1.604, 9.899], [0.528, 2.764, 11.082], [7.298, 5.211, 12.01], [8.05, 9.664, 10.01], [7.379, 10.44, 12.453], [4.924, 5.44, 11.068], [5.469, 9.64, 10.835], [5.848, 6.997, 9.18], [1.526, 3.075, 7.284], [8.261, 9.441, 5.553], [8.727, 0.144, 13.408], [1.726, 1.472, 7.219], [9.384, 6.826, 12.418], [9.36, 7.594, 13.908], [8.939, 3.014, 6.199], [4.393, 4.19, 7.226], [9.164, 0.213, 7.676], [5.529, 4.785, 6.168], [4.25, 1.392, 10.248], [5.599, 0.946, 6.382], [9.341, 0.075, 6.058], [9.438, 9.213, 13.604], [7.541, 5.536, 7.737], [2.897, 3.779, 6.621], [5.586, 3.046, 11.764], [0.413, 10.182, 5.797], [8.28, 0.438, 8.997], [2.089, 7.115, 12.447], [4.138, 5.215, 8.459], [7.196, 8.347, 6.185], [1.248, 5.344, 10.689], [7.079, 7.89, 11.787], [0.553, 0.166, 10.259], [10.199, 1.374, 10.922], [1.431, 9.439, 9.676], [1.453, 7.799, 17.585], [1.435, 9.415, 8.037], [3.192, 10.084, 6.148], [8.231, 4.339, 5.496], [9.788, 1.013, 12.447], [5.116, 2.912, 7.922], [6.744, 0.899, 8.711], [8.347, 6.607, 9.953], [7.1, 5.345, 6.178], [7.702, 2.66, 7.223], [7.386, 6.855, 8.681], [2.889, 9.688, 10.379], [7.171, 6.848, 5.498], [1.61, 3.792, 10.411], [4.565, 6.158, 9.69], [4.124, 2.325, 11.56], [5.189, 4.729, 13.649], [4.325, 10.324, 9.948], [8.044, 6.594, 11.562], [7.01, 9.407, 11.258], [1.708, 10.411, 6.78], [7.702, 8.119, 7.715], [9.097, 1.572, 5.407], [1.762, 6.657, 13.983], [1.691, 4.767, 17.664], [4.488, 10.1, 8.377], [6.295, 1.896, 7.52], [0.911, 8.01, 10.238], [3.696, 1.506, 12.888], [5.653, 8.899, 6.203], [4.717, 10.113, 6.768], [10.487, 3.394, 6.71], [3.004, 3.447, 11.148], [1.856, 6.836, 10.862], [3.246, 7.017, 10.037], [4.767, 6.048, 23.592], [3.706, 9.637, 19.476], [5.165, 6.009, 18.321], [6.206, 9.551, 22.066], [2.514, 1.073, 16.289], [1.154, 6.153, 19.832], [4.001, 9.959, 16.503], [7.759, 0.73, 19.488], [2.513, 7.887, 19.424], [9.965, 4.985, 16.496], [6.381, 2.539, 19.914], [6.509, 6.004, 19.943], [2.326, 6.05, 23.541], [0.956, 2.55, 22.06], [10.018, 9.55, 23.592], [5.091, 0.801, 21.774], [5.671, 2.804, 15.972], [1.128, 4.052, 15.863], [6.408, 7.773, 18.025], [10.34, 7.8, 21.778], [5.459, 2.57, 17.987], [5.092, 7.799, 21.779], [3.932, 7.764, 17.747], [10.342, 4.301, 21.776], [5.209, 9.444, 18.169], [2.326, 2.55, 23.534], [3.686, 6.213, 19.714], [8.872, 4.298, 23.169], [6.209, 2.55, 22.071], [7.861, 4.182, 19.488], [10.018, 6.049, 23.592], [7.926, 7.797, 19.373], [1.244, 9.506, 19.986], [5.092, 4.298, 21.778], [2.367, 0.797, 21.579], [8.757, 2.437, 18.872], [0.957, 6.051, 22.066], [2.326, 9.553, 23.539], [3.619, 4.297, 23.166], [7.577, 2.552, 23.548], [7.62, 4.295, 21.585], [1.763, 5.063, 14.251], [2.485, 4.448, 19.476], [10.482, 6.242, 17.976], [7.619, 0.805, 21.585], [1.307, 0.59, 17.743], [7.618, 7.799, 21.584], [4.767, 9.549, 23.59], [3.62, 0.798, 23.164], [1.581, 2.61, 19.907], [6.206, 6.048, 22.068], [6.706, 4.398, 17.888], [3.621, 7.798, 23.168], [7.576, 9.553, 23.539], [6.407, 0.678, 17.922], [2.369, 4.301, 21.58], [3.063, 3.074, 15.735], [8.871, 7.799, 23.168], [10.02, 2.548, 23.589], [10.34, 0.799, 21.774], [3.691, 1.517, 18.084], [4.715, 5.444, 16.391], [4.767, 2.547, 23.593], [4.276, 4.039, 18.725], [1.86, 9.871, 15.306], [2.3, 0.713, 19.467], [7.577, 6.051, 23.541], [8.869, 9.64, 19.456], [9.19, 7.715, 17.781], [2.369, 7.799, 21.584], [0.956, 9.55, 22.064], [8.872, 0.799, 23.169], [0.734, 2.129, 15.595], [0.362, 7.267, 14.505], [2.714, 8.499, 16.263], [6.04, 1.452, 14.109], [6.391, 9.526, 19.944], [8.136, 7.173, 14.774], [2.666, 9.879, 13.114], [2.934, 7.34, 14.904], [9.011, 1.753, 16.621], [1.46, 1.956, 13.441], [9.046, 5.786, 19.367], [10.101, 9.726, 17.409], [4.589, 4.104, 15.285], [7.593, 5.644, 16.13], [8.266, 0.951, 14.689]]}, "structure_after_r2SCAN": {"cell_angstrom": [10.5, 10.5, 29.0], "elements": "Si O O O O O O O O O Si O Si O O Si Si Si O O O O Si O O O O O Si O O Si O O O Si Si O O O O O O O O Si O Si O O Si Si Si O Si Si Si Si O O Si O O Si O O O Si O O Si O O O Hf Hf Hf O O Hf Hf O O O O Hf O O O Hf O O Hf O O O Hf O O Hf Hf Hf O Hf O O O O Hf O Hf O O O Hf Hf O O O O Hf O Hf O Hf O O O O Hf O O O O O O O Hf O O O O Hf Hf O O Ti Ag O O Ag O Ag Ag O Ag Ti Ag O", "tags": "101111111000101100001001001001001111110001001000101111111000110011000111211211111111222211121212121221211221222221112122212122121222112111211222111111111111111", "positions_angstrom": [[5.844, 4.718, 12.062], [1.604, 3.578, 8.817], [8.976, 1.643, 9.846], [0.523, 2.84, 11.052], [7.366, 5.25, 11.881], [8.069, 9.677, 10.012], [7.376, 10.478, 12.436], [4.881, 5.528, 11.057], [5.476, 9.621, 10.826], [5.848, 6.997, 9.18], [1.526, 3.075, 7.284], [8.261, 9.441, 5.553], [8.748, 0.217, 13.347], [1.726, 1.472, 7.219], [9.486, 6.874, 12.337], [9.508, 7.72, 13.786], [8.939, 3.014, 6.199], [4.393, 4.19, 7.226], [9.164, 0.213, 7.676], [5.529, 4.785, 6.168], [4.311, 1.408, 10.261], [5.599, 0.946, 6.382], [9.341, 0.075, 6.058], [9.548, 9.319, 13.422], [7.541, 5.536, 7.737], [2.897, 3.779, 6.621], [5.642, 3.144, 11.674], [0.413, 10.182, 5.797], [8.28, 0.438, 8.997], [2.212, 7.242, 12.335], [4.138, 5.215, 8.459], [7.196, 8.347, 6.185], [1.309, 5.393, 10.658], [7.133, 7.913, 11.776], [0.564, 0.241, 10.235], [10.195, 1.455, 10.882], [1.424, 9.495, 9.673], [1.831, 8.082, 17.395], [1.435, 9.415, 8.037], [3.192, 10.084, 6.148], [8.231, 4.339, 5.496], [9.754, 1.141, 12.396], [5.116, 2.912, 7.922], [6.744, 0.899, 8.711], [8.403, 6.664, 9.907], [7.1, 5.345, 6.178], [7.702, 2.66, 7.223], [7.386, 6.855, 8.681], [2.887, 9.744, 10.376], [7.171, 6.848, 5.498], [1.641, 3.83, 10.404], [4.543, 6.198, 9.657], [4.202, 2.377, 11.554], [5.309, 4.906, 13.55], [4.346, 10.344, 9.95], [8.121, 6.647, 11.518], [7.023, 9.428, 11.257], [1.708, 10.411, 6.78], [7.702, 8.119, 7.715], [9.097, 1.572, 5.407], [1.922, 6.823, 13.886], [2.028, 5.036, 17.492], [4.488, 10.1, 8.377], [6.295, 1.896, 7.52], [0.895, 8.065, 10.216], [3.843, 1.583, 12.912], [5.653, 8.899, 6.203], [4.717, 10.113, 6.768], [10.487, 3.394, 6.71], [3.025, 3.445, 11.135], [1.88, 6.902, 10.789], [3.23, 7.092, 9.904], [5.192, 6.362, 23.409], [4.11, 9.934, 19.297], [5.546, 6.309, 18.158], [6.631, 9.866, 21.883], [2.884, 1.301, 16.117], [1.549, 6.471, 19.652], [4.39, 10.233, 16.267], [8.176, 1.028, 19.308], [2.898, 8.198, 19.243], [10.257, 5.22, 16.403], [6.79, 2.842, 19.745], [6.916, 6.31, 19.758], [2.75, 6.364, 23.358], [1.38, 2.865, 21.877], [10.443, 9.864, 23.409], [5.516, 1.115, 21.591], [5.981, 3.088, 15.843], [1.368, 4.233, 15.757], [6.778, 8.082, 17.849], [10.765, 8.115, 21.595], [5.83, 2.852, 17.859], [5.517, 8.113, 21.596], [4.313, 8.08, 17.568], [10.766, 4.615, 21.593], [5.596, 9.763, 17.975], [2.75, 2.865, 23.351], [4.073, 6.516, 19.524], [9.297, 4.613, 22.986], [6.634, 2.864, 21.888], [8.26, 4.482, 19.311], [10.443, 6.364, 23.409], [8.31, 8.107, 19.181], [1.65, 9.806, 19.804], [5.516, 4.613, 21.595], [2.792, 1.112, 21.396], [9.155, 2.743, 18.698], [1.382, 6.365, 21.883], [2.75, 9.868, 23.356], [4.044, 4.612, 22.983], [8.001, 2.867, 23.365], [8.044, 4.61, 21.402], [1.91, 5.233, 14.125], [2.855, 4.752, 19.296], [10.847, 6.521, 17.812], [8.044, 1.12, 21.402], [1.703, 0.823, 17.575], [8.043, 8.114, 21.401], [5.191, 9.863, 23.407], [4.044, 1.112, 22.981], [1.974, 2.912, 19.725], [6.631, 6.363, 21.885], [7.057, 4.667, 17.734], [4.045, 8.113, 22.984], [8.001, 9.868, 23.356], [6.808, 0.983, 17.743], [2.794, 4.616, 21.397], [3.324, 3.315, 15.632], [9.296, 8.114, 22.985], [10.445, 2.863, 23.406], [10.765, 1.114, 21.591], [4.089, 1.761, 17.897], [4.986, 5.727, 16.283], [5.192, 2.862, 23.41], [4.639, 4.305, 18.597], [2.199, 10.082, 15.158], [2.695, 1.011, 19.286], [8.001, 6.365, 23.358], [9.273, 9.943, 19.257], [9.562, 7.992, 17.594], [2.794, 8.114, 21.401], [1.381, 9.864, 21.881], [9.297, 1.114, 22.986], [0.995, 2.313, 15.469], [0.519, 7.452, 14.376], [3.089, 8.722, 16.096], [5.981, 1.345, 14.261], [6.795, 9.843, 19.752], [8.273, 7.342, 14.654], [2.76, 9.862, 12.944], [3.127, 7.508, 14.744], [9.252, 1.994, 16.409], [1.548, 1.923, 13.331], [9.442, 6.086, 19.21], [10.435, 10.013, 17.117], [4.835, 4.349, 15.223], [7.866, 5.794, 15.98], [8.302, 0.964, 14.668]]}, "run_times": ["melt and quench of 2 cells with the learned potential PET-MAD, 64 runs (159 atoms): 2,038 to 5,096 s each on 4 vCPUs (AMD EPYC, Intel Xeon).", "r²SCAN relaxation, 122 runs (159 atoms): 91 to 1,051 s each on 16 vCPUs (AMD EPYC, Intel Xeon).", "HSE06 single point, 4 runs (159 atoms): 439 to 852 s each on 16 vCPUs (AMD EPYC, Intel Xeon)."]}